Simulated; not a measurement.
{"film": "Ni2Al3", "face": "Ni₂Al₃(10-11)", "precursor": "Ni(Me-amd)2", "co_reactants": ["AlH3(N(CH3)3)"], "abbreviations": {"HMe-amd": "N,N'-dimethylacetamidine, C4H10N2", "Me-amd": "N,N'-dimethylacetamidinate, C4H9N2"}, "about": "A calculated cycle of thermal atomic layer deposition (ALD), in growth on one face of the film itself, so it says nothing of nucleation on another material. Its values are calculated, and use a measurement only where they say so. The precursor and the process may never have been tried, and volatility wasn't calculated. * marks an adsorbed species, (g) a gas and (s) a solid. Formulas show which atoms are joined, and no multiple bonds.", "caveat": "In rev-vdW-DF2's tests of this slab with Cl, CO and an adatom, a finer k-mesh than the energies' moved an energy of adsorption by up to 0.01 eV (0.9%), a wider cell (where the site was the same) by 0.01 eV (0.9%), and more held layers by 0.04 eV (2.9%), where the percentages are of those energies' mean size.", "series": ["Thermal ALD on Ni₂Al₃(10-11) with AlH3(N(CH3)3), in which the metal's precursor changes", "Thermal ALD on Ni₂Al₃(10-11) from Ni(Me-amd)2, in which the co-reactant changes", "Thermal ALD from Ni(Me-amd)2 and AlH3(N(CH3)3), in which the film or its face changes"], "conditions": "Ni(Me-amd)2 at 10 Pa for 2 s, then AlH3(N(CH3)3) at 100 Pa for 10 s, each followed by 5 s in vacuum.", "method": {"slab": "The slab was cut from the crystal at rev-vdW-DF2's lattice (a = 4.023, c = 4.895 Å), and is 8.5 Å thick, with its lowest 56% of atoms held and Al outermost. In rev-vdW-DF2 it had the lowest surface energy of 27 endings of 9 low-index faces that aren't polar, each in its smallest cell, at chemical potentials midway between those of the film's equilibria with its two neighbouring solids.", "dft": "Plane-wave PAW DFT in our DFT code. Each adsorbed fragment and each step was calculated alone on a slab about 11 to 14 Å wide. Learned potentials proposed poses and paths, and rev-vdW-DF2 gave the structures and the adsorbates' harmonic vibrations. r²SCAN+rVV10, optB88-vdW and RPBE are single points on those. optB88-vdW is close kin to rev-vdW-DF2, so their agreement shows little. RPBE has no dispersion, and can leave a molecule unbound on those structures, which acts as a false barrier to its landing, so its kinetics means little for bulky precursors.", "network": "The steps were listed by rule: the loss of each ligand, the scissions of small fragments, chosen transfers of H and of ligands, and the ways to volatile products. A step outside that list may be faster. A metal complex or silane that any of our cycles doses is taken only in the pose in which it lands, even where a step makes it on the face. Some have a form that is lower by 0.2 to about 2 eV, so such a step can be far too slow. A larger ligand breaks down only by the one or two routes that a rough search with the learned potential PET-MAD found easiest, and takes H in one order. That choice matters: for one Ru precursor, adding other cycles' carbon fragments cut the growth 7 to 600 times, and the precursor's own deposition thousands of times. The co-reactant by itself runs on all this cycle's steps, which depend on the precursor's ligands, so its own deposit, and whether growth counts as self-limited, can differ greatly between cycles on one face.", "rates": "Harmonic transition-state theory, on the adsorbates' own modes less a saddle's lowest, with those under 50 cm⁻¹ raised to that, and ideal gases with their full entropy. There's no tunnelling, and equivalent paths count once. Diffusion and a molecule's landing in its adsorbed state are assumed to have no barrier. An atom joins or leaves a solid, with no barrier, as a bare adatom. On a flat face a lone one usually lies well above the solid, so the last ligand may leave more easily at a real step or island. A metal atom can also do so with one of the face's O, as at a kink, and in a further run with one halogen. Either can give etching, which may or may not be real. Where DFT's layers of a compound film's own elements, or of Al or Zn, gather into islands, atoms also pass straight between those and the solids, which can speed etching as well as growth, though a step's values are a lone adatom's. Other atoms first have to leave theirs.", "simulation": "Our own mean-field rate equations, with 15 sites a nm² and nothing fitted to measurements, ran from the clean face for up to 100 cycles. Residues can go on building up for thousands, so even a growth that isn't marked as still changing may later fall, or stop. By-products never return, one with a metal, Si or B but no C or H leaves no faster than its vapour pressure in that functional allows (where it isn't also a reactant, and the calculated solids and 100 Pa of O2 can make it up; RPBE's is often many powers of ten above the others', and can give false etching), and the face keeps its structure. In a cycle, residues stay on top and block the face, and a solid that their chemical potentials favour is only noted. The precursor was also run by itself, on the steps that all its cycles on this face share, and once more with its metal's carbides, nitrides, oxides and phosphides free to grow and one atomic layer of the film within reach. Any carbon of its own can also become graphite, with no barrier, in a third such run, and in no other. In those three its own O, and its N except on a nitride, are crowded as its other fragments are. No other solid has a surface of its own, so the model can miss the growth of an oxide that ends a real window. The cycles ended sooner only where they repeated exactly, or were very slow to integrate. Any others are marked as still changing if their deposit varied by over 5% plus 0.005 atoms a nm² in the last 30, unless they swing. A swing's mean can depend on the time steps. The metal and each calculated compound of the film's two elements can grow, with no barrier to nucleation or to mixing, though a bare metal atom reaches a compound only through its pure solid, and one atomic layer of the earlier film can react in each cycle, or in the whole of a reactant's run by itself. Many windows rest on that depth. Bare foreign adatoms that are under 1e-20 a site name no solid, unless the face also holds islands of them, or bare carbon chains.", "crowding": "A fragment's binding weakens as in DFT's layers of it, or of one with the same two or more atoms other than H, and steeply beyond the densest, which a small cell can make too sharp for a large ligand. Any other, and NH3, is raised by the layer's spreading pressure times its van der Waals footprint, and if it's volatile by at most its binding. Any attraction in DFT's layers is left out, unless single atoms gather into islands. A gas with a calculated vapour pressure counts as volatile above 1e-4 Pa, a sharp switch that can itself start or stop the growth. Only this cycle's own layers lend their curves, so another cycle on this face may crowd the same fragment differently. A molecule that may lie on top of the layer takes almost no room, so one that evaporates slowly can pile up past a layer. A metal complex's saddle is raised as its reactants are, and any other by the mean of its two sides. There are no hydrogen bonds between unlike species, so NH3 and H2O are hindered too much. In 5678 of our rev-vdW-DF2 calculations of a fragment or a saddle in a layer of another, made after this rule was chosen, the mean rise was 0.52 eV, and 0.80 eV by this rule, whose mean error was 0.50 eV (77% of the rises' mean size). 40% of those layers were of O, CO, Cl or F, and 75% on pure metals. A full layer can jam, since a step's products need their whole size in it, which can give a false lack of growth. Growth can be very sensitive to those sizes: making one residue 7% smaller cut one cycle's a hundredfold, and giving fragments that differ only in H their own sizes, in place of one, moved some onsets by over 200 K, in several functionals alike. The model also assumes that H crowds only H, that bare metal atoms crowd only each other, that a co-reactant's own O, N, halogen, Si, B, Al or Zn species crowd only each other (but for O beside a halide or oxide precursor), and that all the rest crowd each other. In DFT's layers those groups do crowd each other. The assumption stands in for a real layer's defects and for reactions on top of it, so the groups' amounts can add up to more than a real face holds. One further run has a single group. Where a layer was calculated in two cells, and its lone fragment binds more strongly in the wider one than in the narrower, that gain is left out, as is any smaller repulsion. Once off its Al, the alane's amine is crowded with the precursor's residues, on its own layer's curve, but is raised by at most its binding."}, "checks_against_measurements": ["This model missed our pass mark against published processes (70% of each outcome right, and temperatures within 50 K, better than guessing their median and 75% in order). So did an earlier version, whose cases guided its changes. It ran at its own doses, on flat faces, and is fitted to no case, but wasn't built blind to any. Growth counted, self-limited or not, at any temperature that the paper tried, unless one foreign solid stayed favoured. The figures are rev-vdW-DF2's. Its new cases are too few for a pass. Of 6 processes that grew the metal, it grew it in 3, but all of those are just old cases with one more dose. In 6 that grew an oxide or a nitride, it grew no metal, but nothing else either. Many of the published ones are only upper bounds, and one is disputed. On the old cases, which are no test of the changes, it grew the metal in 19 of the 24 that did (RPBE in 4, and rev-vdW-DF2 in 2 if every adsorbate crowds every other), and wrongly in 3 of the 11 that didn't. It was off by 78 K (16%; +58 K) in 18 lowest reported temperatures of growth, against 47 K for guessing, and by 267 K (50%; +255 K) in 8 of decomposition, or 126 K (24%; +37 K) with graphite, against 86 K. Temperatures outside 50 to 650 °C count as those ends, and without graphite 9 of the 15 precursors didn't decompose below 650 °C. Most of the processes that grew the metal burn the ligands of Ru, Rh or Ir, and none confirms the model's growth from a chloride, or of a silicide or an aluminide.", "The model also missed our pass mark on published processes for Co, Cu, Ni, Pt, W and four nitrides, with no silicide or aluminide among them. They were listed beforehand, but the model was then changed after runs on closely related cycles, and a few weren't calculated. In rev-vdW-DF2 it grew the metal in 13 of 15 that did (7 if every adsorbate crowds every other, and 4 in RPBE), though two of those were only a Cu precursor's own decomposition. The count stayed at 13 until more of nitrogen's steps were added, which made it 14, but that came after these results had been seen, so the gain is no test. It grew the metal in just 2 of 12 more that had been set aside as poorer tests. It grew a conducting nitride in 2 of 10 that did, and only from 450 °C. Of 28 that gave an oxide, another nitride or nothing, it wrongly grew the conductor in 11 (4 with that crowding), and nothing in 14. With O₂ or O₃ as the only co-reactant, all 12 processes of Co, Cu, Ni and W really gave oxides, but it gave the metal in 7. It was off by a mean 122 K (23% of the absolute temperature; +89 K with its sign) in 11 lowest reported temperatures of growth, most of all on the nitrides, against 79 K for guessing their median. In 11 temperatures of decomposition, many only bounds and none on Cu or Ni, it was off by 264 K (51%; +264 K), or 135 K (26%; +84 K) with graphite, against 66 K. Those figures count as 650 °C the 2 that didn't grow below that, and the 7 that didn't decompose (1 with graphite).", "Against the tabulated enthalpies of 26 whole reactions of 12 precursors (halides, carbonyls and RuO₄), for each molecule of precursor, the mean absolute error was 1.57 eV (47% of the mean size) in rev-vdW-DF2, 1.59 (47%) in r²SCAN+rVV10, 1.94 (57%) in optB88-vdW and 1.76 (52%) in RPBE. Every one was too far uphill in every method, so the methods' spread doesn't show this error. VASP repeated three of them in all but RPBE, and was a further 0.05 to 0.36 eV uphill (2% to 13% of the error). In rev-vdW-DF2, 93 differences between them of over 0.3 eV (5.1 on average) were 15% off, and 95% had the right sign. So rev-vdW-DF2 missed our pass mark (0.5 eV and 15%). For 3 that burn two precursors' ligands, the mean absolute error was 5.53 eV (8.9% of the mean size) in rev-vdW-DF2, 4.46 (7.1%) in r²SCAN+rVV10, 5.67 (9.1%) in optB88-vdW and 4.88 (7.8%) in RPBE. So rev-vdW-DF2 missed our pass mark (the same).", "Against 15 barriers of small molecules on Ru, Rh, Ir and NiAl, derived from measurements (three are those of functionals that match molecular beams, one of them RPBE), the mean absolute error was 0.41 eV (46% of the mean size) in rev-vdW-DF2, 0.50 (55%) in r²SCAN+rVV10, 0.35 (39%) in optB88-vdW and 0.16 (18%) in RPBE. On average rev-vdW-DF2 put the 7 from the gas 0.56 eV (77%) too low, the 5 splittings on the surface 0.29 eV (31%) too low and the 3 recombinations 0.28 eV (22%) too high. In rev-vdW-DF2, 29 differences between them of over 0.2 eV (0.87 on average) were 58% off, and 86% had the right sign. So rev-vdW-DF2 missed our pass mark (0.2 eV and 25%, with differences under 50% off and 85% right in sign). RPBE met it. Trends between faces are barely tested. No measured case had a halogen, a precursor or a large ligand, or was on Mo or a silicide.", "Against 9 binding energies of H, O and small molecules on Ru, Rh and Ir, derived from measurements, the mean absolute error was 0.33 eV (29% of the mean size) in rev-vdW-DF2, 0.49 (43%) in r²SCAN+rVV10, 0.33 (29%) in optB88-vdW and 0.29 (25%) in RPBE. In rev-vdW-DF2, all of them were too strong. RPBE's error is mostly that of NH₃ and two alkanes, which it binds too weakly or not at all. In rev-vdW-DF2, 7 differences between them of over 0.2 eV (0.61 on average) were 25% off, and 100% had the right sign. So rev-vdW-DF2 missed our pass mark (0.2 eV and 25%, with differences under 50% off and 85% right in sign). Trends between faces are barely tested. No measured case had a halogen, a precursor or a large ligand, or was on Mo or a compound."], "this_network": {"fragments": 62, "steps": {"with a saddle": 93, "with no saddle on their lowest proposed path": 2, "with an estimated top": 1}, "layers": 15}, "how_steps_are_given": "Each functional's list is the reaction energy and the barrier (electronic, in eV), and log10 of the rate constant per second at 200, 300 and 400 °C. All are for the bare face, and count from reactants that lie apart, so crowding changes them. A rate is the constant times each reactant's coverage, and a landing's is for one site at its dose's pressure. The bonds and the prefactor are rev-vdW-DF2's, and the prefactor goes with the electronic barrier at 300 °C. The lists of fastest steps rank only scissions, chosen transfers and desorption, and not additions or most other reverse steps, which may be faster.", "cycle": {"simulation": "rev-vdW-DF2's at 50 °C", "outcome": "the cycles deposit an excess of the co-reactant's metal, off the film's composition, with solid AlN favoured; the co-reactant by itself, from the clean face, goes on depositing its own metal", "its last cycle's balance for each Ni atom, to two figures, without traces but with side reactions, which an endless supply of gas can make huge": "Ni(Me-amd)2(g) + 90 AlH3(N(CH3)3)(g) → 0.98 NiAl3(s) + 86 Al(s) + 1.1 AlH2(Me-amd)(g) + 0.89 CH3NC(CH3)NCH2(g) + 90 N(CH3)3(g) + 130 H2(g)", "doubt": "For its gases to leave at 50 °C, the model's crowding has to weaken their binding: AlH2(Me-amd)'s by at least 1.5 eV and CH3NC(CH3)NCH2's by at least 2.7 eV. On a real face they may stay, or react in another way.", "route": "One closed route along that cycle's net flows, for one unit of NiAl3. Others run beside it, so its net reaction needn't be the balance.", "net": {"reaction": "Ni(Me-amd)2(g) + 4 AlH3(N(CH3)3)(g) → NiAl3(s) + AlH2(Me-amd)(g) + CH3NC(CH3)NCH2(g) + 4 N(CH3)3(g) + 11/2 H2(g)", "electronic energy, and free energy at 200, 300 and 400 °C with each gas at 1 bar, in eV": {"rev-vdW-DF2": [-1.78, -6.06, -6.86, -7.67], "r²SCAN+rVV10": [-1.51, -5.79, -6.59, -7.4], "optB88-vdW": [-1.17, -5.44, -6.25, -7.06], "RPBE": [-2.73, -7.01, -7.81, -8.63]}, "agreement": "The functionals agree on the sign at 300 °C, where they differ by up to 1.56 eV, or 23% of its mean size.", "by_other_methods": {"about": "Enthalpy at 298 K, partly from measurement. The gases and the solid's free atoms are in each method, in Gaussians, with rev-vdW-DF2's vibrations. It has no spin–orbit coupling, whose lowering of a heavy atom would put deposition further downhill. No rate or simulation uses it. Against the tabulated enthalpies of 12 reductions of gaseous halides and oxides by H₂, the mean absolute error was 0.46 eV (20% of the mean size) in ωB97M-V, 0.55 (23%) in ωB97M(2) and 0.35 (15%) in CCSD(T). So ωB97M-V missed our pass mark (0.5 eV and 15%). On the 26 reactions by which the slabs' methods were checked, the mean absolute error was 0.72 eV (21% of the mean size) in ωB97M-V, 0.85 (25%) in ωB97M(2) and 0.32 (9.4%) in CCSD(T). On the 3 that burn ligands, the mean absolute error was 1.68 eV (2.7% of the mean size) in ωB97M-V, 1.68 (2.7%) in ωB97M(2) and 0.32 (2.1%) in CCSD(T) (on the 1 that gave a value). No scored case had Rh or Ir. The double hybrid ωB97M(2) can break down on Ni and Co complexes: it gives 4.0 eV for Ni(CO)4 → Ni + 4 CO, over twice CCSD(T)'s 1.9. No scored case had Co.", "enthalpy_at_25_°C_eV": {"CCSD(T)": -1.29, "ωB97M-V": -1.68, "ωB97M(2)": -0.73}}}, "doses": [{"dose": "Ni(Me-amd)2", "sum": "Al(s) + Ni(Me-amd)2(g) + 3 Al* → NiAl3(s) + AlH(Me-amd)* + CH3NC(CH3)NCH2(g)", "steps": [{"step": "Ni(Me-amd)2(g) → Ni(Me-amd)2*", "rev-vdW-DF2": [-5.42, 0.0, 3.7, 3.7, 3.7], "r²SCAN+rVV10": [-5.64, 0.0, 3.7, 3.7, 3.7], "optB88-vdW": [-5.56, 0.0, 3.7, 3.7, 3.7], "RPBE": [-3.2, 0.0, 3.7, 3.7, 3.7]}, {"step": "Ni(Me-amd)2* → Ni(Me-amd)* + Me-amd*", "note": "Its lowest proposed path had no saddle. Any further barrier is the height of a pose on that path over the lowest one.", "rev-vdW-DF2": [-1.15, 0.11, 11.2, 11.5, 11.7], "r²SCAN+rVV10": [-1.14, 0.1, 11.4, 11.6, 11.8], "optB88-vdW": [-1.19, 0.08, 11.6, 11.8, 11.9], "RPBE": [-1.51, 0.07, 11.7, 11.8, 12.0], "log10_prefactor": 12.5}, {"step": "Ni(Me-amd)* → Ni(CH3NC(CH3)NCH2)* + H*", "rev-vdW-DF2": [-0.23, 0.66, 7.1, 8.1, 8.8], "r²SCAN+rVV10": [-0.22, 0.59, 7.9, 8.8, 9.4], "optB88-vdW": [-0.29, 0.74, 6.3, 7.4, 8.3], "RPBE": [-0.11, 0.74, 6.3, 7.4, 8.2], "bonds_at_the_saddle": "C–H 1.69 Å", "log10_prefactor": 13.9}, {"step": "Ni(CH3NC(CH3)NCH2)* → Ni* + CH3NC(CH3)NCH2*", "rev-vdW-DF2": [-0.21, 0.67, 5.4, 6.6, 7.5], "r²SCAN+rVV10": [-0.12, 0.78, 4.1, 5.6, 6.6], "optB88-vdW": [-0.25, 0.65, 5.5, 6.7, 7.6], "RPBE": [-0.38, 0.59, 6.2, 7.3, 8.1], "bonds_at_the_saddle": "Ni–N 3.17 Å", "log10_prefactor": 12.5}, {"step": "CH3NC(CH3)NCH2* → CH3NC(CH3)NCH2(g)", "rev-vdW-DF2": [4.07, 4.07, -23.0, -15.6, -10.4], "r²SCAN+rVV10": [4.34, 4.34, -25.9, -18.0, -12.5], "optB88-vdW": [4.17, 4.17, -24.0, -16.4, -11.1], "RPBE": [2.93, 2.93, -10.8, -5.6, -1.9], "log10_prefactor": 20.2}, {"step": "Al(s) → Al*", "reaction_energy_eV": {"rev-vdW-DF2": -0.08, "r²SCAN+rVV10": 0.0, "optB88-vdW": -0.17, "RPBE": -0.1}}, {"step": "Al* + Me-amd* → Al(Me-amd)*", "rev-vdW-DF2": [0.45, 1.12, 0.4, 2.4, 3.7], "r²SCAN+rVV10": [0.49, 1.29, -1.5, 0.8, 2.4], "optB88-vdW": [0.43, 1.07, 1.0, 2.8, 4.1], "RPBE": [1.06, 1.65, -5.2, -2.3, -0.2], "bonds_at_the_saddle": "Al–N 3.31 Å", "log10_prefactor": 12.2}, {"step": "Al(Me-amd)* + H* → AlH(Me-amd)*", "rev-vdW-DF2": [-0.17, 0.86, 4.1, 5.7, 6.8], "r²SCAN+rVV10": [-0.14, 0.93, 3.4, 5.1, 6.3], "optB88-vdW": [-0.2, 0.9, 3.7, 5.3, 6.5], "RPBE": [-0.33, 0.92, 3.5, 5.2, 6.4], "bonds_at_the_saddle": "Al–H 2.72 Å", "log10_prefactor": 13.2}, {"step": "Ni* → Ni(s)", "reaction_energy_eV": {"rev-vdW-DF2": 0.06, "r²SCAN+rVV10": -0.2, "optB88-vdW": 0.13, "RPBE": 0.2}}, {"step": "1/3 Ni(s) + Al* → 1/3 NiAl3(s)", "times": "3", "reaction_energy_eV": {"rev-vdW-DF2": -0.47, "r²SCAN+rVV10": -0.54, "optB88-vdW": -0.41, "RPBE": -0.43}}]}, {"dose": "AlH3(N(CH3)3)", "sum": "4 AlH3(N(CH3)3)(g) + AlH(Me-amd)* → Al(s) + AlH2(Me-amd)(g) + 3 Al* + 4 N(CH3)3(g) + 11/2 H2(g)", "steps": [{"step": "AlH3(N(CH3)3)(g) → AlH3(N(CH3)3)*", "times": "4", "rev-vdW-DF2": [-2.08, 0.0, 4.9, 4.9, 4.9], "r²SCAN+rVV10": [-2.41, 0.0, 4.9, 4.9, 4.9], "optB88-vdW": [-2.03, 0.0, 4.9, 4.9, 4.9], "RPBE": [-1.3, 0.0, 4.9, 4.9, 4.9]}, {"step": "AlH3(N(CH3)3)* → AlH2(N(CH3)3)* + H*", "times": "4", "rev-vdW-DF2": [0.09, 0.49, 9.1, 9.9, 10.5], "r²SCAN+rVV10": [0.17, 0.61, 7.9, 8.9, 9.7], "optB88-vdW": [0.06, 0.49, 9.1, 9.9, 10.5], "RPBE": [0.03, 0.41, 9.9, 10.6, 11.1], "bonds_at_the_saddle": "Al–H 2.98 Å", "log10_prefactor": 14.2}, {"step": "AlH2(N(CH3)3)* → AlH(N(CH3)3)* + H*", "times": "4", "rev-vdW-DF2": [-0.09, 0.36, 9.9, 10.5, 11.0], "r²SCAN+rVV10": [-0.05, 0.44, 9.1, 9.8, 10.4], "optB88-vdW": [-0.12, 0.37, 9.8, 10.5, 10.9], "RPBE": [-0.23, 0.32, 10.4, 10.9, 11.3], "bonds_at_the_saddle": "Al–H 2.82 Å", "log10_prefactor": 13.7}, {"step": "AlH(N(CH3)3)* → Al(N(CH3)3)* + H*", "times": "4", "rev-vdW-DF2": [-0.28, 0.29, 10.0, 10.5, 10.9], "r²SCAN+rVV10": [-0.28, 0.33, 9.6, 10.2, 10.6], "optB88-vdW": [-0.31, 0.26, 10.4, 10.8, 11.1], "RPBE": [-0.38, 0.35, 9.3, 9.9, 10.4], "bonds_at_the_saddle": "Al–H 3.05 Å", "log10_prefactor": 13.1}, {"step": "AlH(Me-amd)* + H* → AlH2(Me-amd)*", "rev-vdW-DF2": [0.0, 0.71, 6.0, 7.3, 8.1], "r²SCAN+rVV10": [-0.06, 0.79, 5.2, 6.6, 7.6], "optB88-vdW": [0.02, 0.75, 5.6, 6.9, 7.8], "RPBE": [0.24, 0.74, 5.7, 7.0, 7.9], "bonds_at_the_saddle": "Al–H 2.31 Å", "log10_prefactor": 13.5}, {"step": "AlH2(Me-amd)* → AlH2(Me-amd)(g)", "rev-vdW-DF2": [2.91, 2.91, -9.4, -4.1, -0.3], "r²SCAN+rVV10": [3.15, 3.15, -12.0, -6.2, -2.1], "optB88-vdW": [3.01, 3.01, -10.4, -4.9, -1.0], "RPBE": [1.24, 1.24, 8.5, 10.7, 12.2], "log10_prefactor": 21.6}, {"step": "Al(N(CH3)3)* → Al* + N(CH3)3*", "times": "4", "rev-vdW-DF2": [-0.09, 0.68, 6.8, 7.9, 8.8], "r²SCAN+rVV10": [-0.04, 0.83, 5.1, 6.6, 7.7], "optB88-vdW": [-0.09, 0.65, 7.1, 8.3, 9.1], "RPBE": [0.21, 0.66, 7.0, 8.2, 9.0], "bonds_at_the_saddle": "Al–N 3.43 Å", "log10_prefactor": 13.9}, {"step": "N(CH3)3* → N(CH3)3(g)", "times": "4", "rev-vdW-DF2": [1.11, 1.11, 6.1, 7.9, 9.2], "r²SCAN+rVV10": [1.2, 1.2, 5.1, 7.1, 8.5], "optB88-vdW": [1.15, 1.15, 5.6, 7.5, 8.8], "RPBE": [0.3, 0.3, 13.0, 13.1, 13.1], "log10_prefactor": 17.6}, {"step": "2 H* → H2*", "times": "11/2", "rev-vdW-DF2": [0.8, 1.05, 2.4, 4.2, 5.6], "r²SCAN+rVV10": [0.92, 1.19, 0.9, 3.0, 4.5], "optB88-vdW": [0.87, 1.13, 1.5, 3.5, 5.0], "RPBE": [0.73, 1.05, 2.3, 4.2, 5.6], "bonds_at_the_saddle": "H–H 0.92 Å", "log10_prefactor": 13.4}, {"step": "H2* → H2(g)", "times": "11/2", "rev-vdW-DF2": [0.05, 0.05, 11.5, 11.4, 11.3], "r²SCAN+rVV10": [0.05, 0.05, 11.5, 11.4, 11.3], "optB88-vdW": [0.06, 0.06, 11.3, 11.3, 11.2], "RPBE": [-0.01, 0.0, 12.1, 11.9, 11.8], "log10_prefactor": 11.8}, {"step": "Al* → Al(s)", "reaction_energy_eV": {"rev-vdW-DF2": 0.08, "r²SCAN+rVV10": 0.0, "optB88-vdW": 0.17, "RPBE": 0.1}}]}]}, "competing_reactions": {"fastest_steps_of_each_reactant_and_ligand": {"Ni(Me-amd)2*": [{"step": "Ni(Me-amd)2* → Ni(Me-amd)* + Me-amd*", "values": "as above"}, {"step": "Ni(Me-amd)2* → Ni(CH3NC(CH3)NCH2)(Me-amd)* + H*", "rev-vdW-DF2": [-0.66, 1.34, 0.5, 2.8, 4.4], "r²SCAN+rVV10": [-0.62, 1.5, -1.2, 1.4, 3.2], "optB88-vdW": [-0.79, 1.32, 0.7, 3.0, 4.5], "RPBE": [-0.49, 1.32, 0.7, 2.9, 4.5], "bonds_at_the_saddle": "C–H 2.14 Å", "log10_prefactor": 14.5}, {"step": "Ni(Me-amd)2* + H* → Ni(Me-amd)* + HMe-amd*", "note": "Its top is the highest of several saddles.", "rev-vdW-DF2": [-0.62, 1.47, -2.9, -0.3, 1.6], "r²SCAN+rVV10": [-0.59, 1.59, -4.2, -1.4, 0.7], "optB88-vdW": [-0.59, 1.54, -3.7, -0.9, 1.0], "RPBE": [-0.69, 1.74, -5.9, -2.7, -0.5], "bonds_at_the_saddle": "Ni–N 1.99 Å, N–H 1.53 Å", "log10_prefactor": 12.6}, {"step": "Ni(Me-amd)2* → Ni(Me-amd)2(g)", "rev-vdW-DF2": [5.42, 5.42, -35.3, -25.4, -18.4], "r²SCAN+rVV10": [5.64, 5.64, -37.6, -27.3, -20.0], "optB88-vdW": [5.56, 5.56, -36.7, -26.6, -19.4], "RPBE": [3.2, 3.2, -11.6, -5.9, -1.8], "log10_prefactor": 22.3}], "AlH3(N(CH3)3)*": [{"step": "AlH3(N(CH3)3)* → AlH2(N(CH3)3)* + H*", "values": "as above"}, {"step": "AlH3(N(CH3)3)* → AlH3* + N(CH3)3*", "rev-vdW-DF2": [0.0, 1.03, 3.4, 5.3, 6.5], "r²SCAN+rVV10": [0.12, 1.18, 1.8, 3.9, 5.4], "optB88-vdW": [-0.01, 1.02, 3.5, 5.3, 6.6], "RPBE": [0.14, 0.92, 4.6, 6.2, 7.3], "bonds_at_the_saddle": "Al–N 3.23 Å", "log10_prefactor": 14.3}, {"step": "AlH3(N(CH3)3)* → AlH3(N(CH3)3)(g)", "rev-vdW-DF2": [2.08, 2.08, -3.2, 0.5, 3.0], "r²SCAN+rVV10": [2.41, 2.41, -6.8, -2.5, 0.5], "optB88-vdW": [2.03, 2.03, -2.7, 0.9, 3.4], "RPBE": [1.3, 1.3, 5.1, 7.3, 8.8], "log10_prefactor": 18.7}], "Me-amd*": [{"step": "Me-amd* → CH3CNCH3* + CH3N*", "rev-vdW-DF2": [-0.53, 0.58, 6.9, 7.8, 8.5], "r²SCAN+rVV10": [-0.58, 0.67, 5.9, 7.0, 7.8], "optB88-vdW": [-0.63, 0.51, 7.6, 8.4, 9.0], "RPBE": [-0.17, 0.84, 4.1, 5.6, 6.6], "bonds_at_the_saddle": "N–C 1.96 Å", "log10_prefactor": 12.9}, {"step": "Me-amd* → CH3NC(CH3)NCH2* + H*", "rev-vdW-DF2": [-0.2, 1.17, 0.8, 2.6, 3.9], "r²SCAN+rVV10": [-0.2, 1.26, -0.2, 1.8, 3.2], "optB88-vdW": [-0.27, 1.16, 0.9, 2.7, 4.0], "RPBE": [-0.09, 1.68, -4.6, -1.8, 0.1], "bonds_at_the_saddle": "C–H 1.65 Å", "log10_prefactor": 12.9}], "N(CH3)3*": [{"step": "N(CH3)3* → N(CH3)3(g)", "values": "as above"}, {"step": "N(CH3)3* → CH3N(CH2)CH3* + H*", "rev-vdW-DF2": [-0.57, 1.21, 1.5, 3.4, 4.8], "r²SCAN+rVV10": [-0.63, 1.29, 0.7, 2.7, 4.2], "optB88-vdW": [-0.64, 1.25, 1.1, 3.1, 4.5], "RPBE": [-0.49, 1.34, 0.1, 2.3, 3.8], "bonds_at_the_saddle": "C–H 1.51 Å", "log10_prefactor": 14.1}]}, "the_precursor_alone": {"about": "One dose and purge of the precursor on the clean face at 400 °C, in rev-vdW-DF2's simulation.", "gases_given_off_less_taken_up_per_nm2": {"H2(g)": 34, "CH3CHNCH3(g)": 34, "Ni(Me-amd)2(g)": -31, "HCN(g)": 30, "CH3NC(CH3)NCH2(g)": 26, "CH3NCCH2(g)": 1.5, "C2H2(g)": 0.14}, "left_on_each_nm2": {"Ni*": 11, "N*": 5.7, "C*": 4.6, "CH*": 0.53, "Al(Me-amd)*": 0.28}, "doubt": "For its gases to leave at 400 °C, the model's crowding has to weaken their binding: CH3NC(CH3)NCH2's by at least 1.3 eV. On a real face they may stay, or react in another way.", "one_of_its_routes": "Ni(Me-amd)2(g) → Ni* + CH3NC(CH3)NCH2(g) + CH3CHNCH3(g) + HCN(g) + H2(g)", "steps": [{"step": "Ni(Me-amd)2(g) → Ni(Me-amd)2*", "values": "as above"}, {"step": "Ni(Me-amd)2* → Ni(Me-amd)* + Me-amd*", "values": "as above"}, {"step": "Ni(Me-amd)* → Ni(CH3NC(CH3)NCH2)* + H*", "values": "as above"}, {"step": "Ni(CH3NC(CH3)NCH2)* → Ni* + CH3NC(CH3)NCH2*", "values": "as above"}, {"step": "Me-amd* → CH3CNCH3* + CH3N*", "values": "as above"}, {"step": "CH3NC(CH3)NCH2* → CH3NC(CH3)NCH2(g)", "values": "as above"}, {"step": "CH3N* → CH2N* + H*", "rev-vdW-DF2": [0.03, 0.8, 5.5, 6.8, 7.7], "r²SCAN+rVV10": [-0.03, 0.9, 4.4, 5.9, 6.9], "optB88-vdW": [-0.02, 0.77, 5.8, 7.0, 7.9], "RPBE": [0.1, 0.75, 6.1, 7.2, 8.0], "bonds_at_the_saddle": "C–H 1.70 Å", "log10_prefactor": 13.8}, {"step": "CH2N* → HCN* + H*", "rev-vdW-DF2": [0.16, 1.25, 1.2, 3.3, 4.8], "r²SCAN+rVV10": [0.2, 1.31, 0.7, 2.9, 4.4], "optB88-vdW": [0.07, 1.22, 1.6, 3.6, 5.1], "RPBE": [0.24, 1.31, 0.6, 2.8, 4.4], "bonds_at_the_saddle": "C–H 1.92 Å", "log10_prefactor": 14.4}, {"step": "CH3CNCH3* + H* → CH3CHNCH3*", "rev-vdW-DF2": [-0.03, 0.54, 7.7, 8.7, 9.4], "r²SCAN+rVV10": [0.04, 0.62, 6.9, 8.0, 8.8], "optB88-vdW": [0.02, 0.59, 7.1, 8.2, 9.0], "RPBE": [-0.2, 0.31, 10.2, 10.7, 11.2], "bonds_at_the_saddle": "C–H 1.55 Å", "log10_prefactor": 13.4}, {"step": "CH3CHNCH3* → CH3CHNCH3(g)", "rev-vdW-DF2": [2.3, 2.3, -5.6, -1.4, 1.4], "r²SCAN+rVV10": [2.42, 2.42, -6.9, -2.5, 0.5], "optB88-vdW": [2.39, 2.39, -6.5, -2.2, 0.8], "RPBE": [1.36, 1.36, 4.5, 6.9, 8.5], "log10_prefactor": 18.8}, {"step": "HCN* → HCN(g)", "rev-vdW-DF2": [2.47, 2.47, -8.6, -4.1, -0.9], "r²SCAN+rVV10": [2.66, 2.66, -10.7, -5.8, -2.4], "optB88-vdW": [2.54, 2.54, -9.4, -4.7, -1.5], "RPBE": [1.73, 1.73, -0.8, 2.4, 4.6], "log10_prefactor": 17.6}, {"step": "2 H* → H2*", "values": "as above"}, {"step": "H2* → H2(g)", "values": "as above"}]}, "by_thermodynamics": {"about": "Each reactant's most favourable overall reaction by itself or with the film, whatever its rate, among the calculated solids and this network's gases, by rev-vdW-DF2's free energy at 300 °C.", "Ni(Me-amd)2": {"reaction": "5 Ni2Al3(s) + Ni(Me-amd)2(g) → 11 NiAl(s) + 4 AlN(s) + 7/2 C(s) + 9/2 CH4(g)", "electronic energy, and free energy at 200, 300 and 400 °C with each gas at 1 bar, in eV": {"rev-vdW-DF2": [-14.89, -16.93, -17.27, -17.59], "r²SCAN+rVV10": [-16.04, -18.08, -18.42, -18.74], "optB88-vdW": [-15.31, -17.34, -17.68, -18.01], "RPBE": [-13.15, -15.18, -15.52, -15.85]}, "agreement": "The functionals agree on the sign at 300 °C, where they differ by up to 2.90 eV, or 17% of its mean size."}, "AlH3(N(CH3)3)": {"reaction": "AlH3(N(CH3)3)(g) → AlN(s) + 3 CH4(g)", "electronic energy, and free energy at 200, 300 and 400 °C with each gas at 1 bar, in eV": {"rev-vdW-DF2": [-4.87, -5.97, -6.21, -6.44], "r²SCAN+rVV10": [-5.29, -6.39, -6.63, -6.86], "optB88-vdW": [-4.94, -6.04, -6.27, -6.5], "RPBE": [-4.98, -6.09, -6.32, -6.55]}, "agreement": "The functionals agree on the sign at 300 °C, where they differ by up to 0.42 eV, or 7% of its mean size."}}, "decomposition_in_the_gas": {"method": "Single points in Gaussian bases in our DFT code, on PBE0-D3(BJ) structures, for the single steps that a search with the learned potential OrbMol-v2 found likeliest. Saddles have transition-state theory's rates, and bonds that break without one a ceiling, from rejoining at every collision. The rates are for 10 Pa of the vapour in 100 Pa of N2, and are forward ones alone, so less is lost where the products rejoin. Surfaces, chains and routes of several steps aren't counted, and can be far faster. Against 5 measured rates of silanes' and aluminium alkyls' eliminations at high pressure, the rates were off by a mean factor of 18.1 in ωB97M-V, 19.8 in PBE0-D3(BJ) and 86.0 in r²SCAN-D4. As free-energy barriers, in ωB97M-V, 8 differences between them of over 0.2 eV (0.68 on average) were 29% off, and 100% had the right sign. So ωB97M-V missed our pass mark (tenfold, with differences under 50% off and 85% right in sign). No transition metal's rate was checked, nor the slowing at low pressure. These rates aren't in the simulation.", "Ni(Me-amd)2": {"fastest_at_400_°C": "Ni(Me-amd)2 → NiH(Me-amd) + CH3NC(CH3)NCH2", "doubts": ["Some of these results are doubtful; see the notes after them."], "log10 of a ceiling on the calculated channels' forward rate per second at 200, 300 and 400 °C": {"ωB97M-V": [-7.4, -2.3, 1.3], "PBE0-D3(BJ)": [-8.8, -3.4, 0.4], "r²SCAN-D4": [-7.5, -3.5, -0.3], "ωB97M(2)": [-10.5, -4.7, -1.8], "CCSD(T)": [-9.3, -5.1, -1.8]}, "notes_on_the_results": {"doubts": ["The fastest channel, Ni(Me-amd)2 → NiH(Me-amd) + CH3NC(CH3)NCH2, needs a change of spin, so its real rate may be lower by many powers of ten.", "ωB97M-V's energy of Ni(Me-amd)2 → NiH(Me-amd) + CH3NC(CH3)NCH2 is 43 kJ/mol below CCSD(T)'s 326 (both electronic), so the main value is unsure.", "The energy of Ni(Me-amd)2 → NiH(Me-amd) + CH3NC(CH3)NCH2 by ωB97M(2) lies 43 kJ/mol outside the other functionals' 283 to 305 (all electronic). Either side may be wrong."]}}, "AlH3(N(CH3)3)": {"fastest_at_400_°C": "AlH3(N(CH3)3) → AlH3 + N(CH3)3", "log10 of a ceiling on the calculated channels' forward rate per second at 200, 300 and 400 °C": {"ωB97M-V": [2.3, 4.2, 5.3], "PBE0-D3(BJ)": [2.3, 4.2, 5.3], "r²SCAN-D4": [2.0, 4.1, 5.2], "ωB97M(2)": [2.2, 4.2, 5.3], "CCSD(T)": [2.1, 4.1, 5.3]}}}}, "simulated_growth": {"about": "Simulated every 25 °C. Growth is the metal's atoms a nm² in the last cycle, and counts from 0.15. It's unlimited, as in chemical vapour deposition, if it's over 30 or if a dose of the precursor by itself still deposits over a quarter as much after 200 to 1,900 s of it, on the shared steps, which lack any traps or routes that this cycle's add. That deposit may then still be changing, by tenfold or more. What one reactant deposits otherwise is named at about that share, and etching is a net loss of the metal. Such rates assume an endless supply of gas. Self-limited growth needn't be saturated, since the cycle may clear the residues that stop a reactant by itself. A window is where growth is self-limited, the metal's share of the deposit is within 9 at.% of the film's, the precursor doesn't go on depositing with its residues, and no foreign solid is named. One is named only if it's favoured at the end of every dose (in unlimited growth, of the precursor's), among the elements and the incomplete set of compounds, nearly all binary, that were calculated. The face also has to hold over one atom a nm² of each of its foreign elements, even if only in whole ligands, so a solid may be favoured within a window too. Of several, the one that gains most for each of its atoms is named, though another may be more stable. All four functionals put every checked deposition from a halide, a carbonyl or RuO4 too far uphill, by about half of its enthalpy's mean size, so a lack of growth, or etching, may be false even where they agree.", "doubt": "Any metal from the precursor by itself grows at this compound face's rates, though it would soon cover the face, so such growth may be false. As the precursor lands, a ligand already lets go of much of its hold on the metal, so its binding includes that, and its first barriers aren't those of the whole molecule. Whether a search finds such a form is partly chance, and can make similar precursors' binding differ by over 2 eV. The precursor's carbon has no sink in the model's main runs, so any that stays shuts the face, and limits the growth by assumption. A lack of deposition by the precursor alone, or a window's upper end, is therefore no sign that it's stable. In the other limit, if its carbon can also become graphite with no barrier, which may be too easy, the precursor alone first goes on depositing at 100 °C in rev-vdW-DF2. Only bare C atoms and chains become graphite, so any other fragments can jam the face, and delay that by over 100 K. In rev-vdW-DF2 at 75 and 125 to 250 °C a dose converts or removes nearly all of the main solid in the one layer within reach, so with a deeper reach it might go on. Near or below the simulated amounts of C* and N*, DFT's layers rebuild the face or react, so their saturation is unsure, and a real face may go on reacting.", "rev-vdW-DF2": {"outcomes": {"50 °C": "the cycles deposit an excess of the co-reactant's metal, off the film's composition, with solid AlN favoured; the co-reactant by itself, from the clean face, goes on depositing its own metal", "75 °C": "the cycles deposit an excess of the co-reactant's metal, off the film's composition, with solid AlN favoured; a dose converts or removes nearly all of the main solid within reach, so the amounts may depend on that assumed depth; the co-reactant by itself, from the clean face, goes on depositing its own metal", "100 °C": "the cycles deposit an excess of the co-reactant's metal, off the film's composition, with solid AlN favoured; the co-reactant by itself, from the clean face, goes on depositing its own metal", "150 °C": "the cycles deposit an excess of the co-reactant's metal, off the film's composition, with solid C favoured; a dose converts or removes nearly all of the main solid within reach, so the amounts may depend on that assumed depth; the co-reactant by itself, from the clean face, goes on depositing its own metal", "175 to 225 °C": "unlimited growth, off the film's composition, with solid C favoured; a dose converts or removes nearly all of the main solid within reach, so the amounts may depend on that assumed depth; the co-reactant by itself, from the clean face, goes on depositing its own metal", "250 °C": "unlimited growth, with solid C favoured; a dose converts or removes nearly all of the main solid within reach, so the amounts may depend on that assumed depth; the co-reactant by itself, from the clean face, goes on depositing its own metal", "275 to 650 °C": "unlimited growth, off the film's composition, with solid C favoured; the co-reactant by itself, from the clean face, goes on depositing its own metal"}, "°C": [100, 150, 200, 250, 300, 350, 400], "Ni in a cycle": [2.8, 17, 47, 270, 1800, 11000, 46000], "Al in a cycle": [200000, 330, 0, 0, 0], "Ni from the precursor alone, with no sink for its carbon": [0.44, 0.015, 0, 0, 0.019, 0.026, 0.023], "the same if its residues can form solids": [0.44, 0.015, 0, 0.19, 0.076, 0, 0], "Ni from the precursor alone, if its residues can form solids, and its carbon graphite, with no barrier": [0.44, 0.015, 0, 0.19, 0.076, 0, 0], "atoms from AlH3(N(CH3)3) alone, in one dose after a long exposure of the clean face": [2700000, 830000], "still_changing_in_the_last_cycle": "100 and 225 to 300 °C", "C left in broken ligands by its first dose": [11, 5.0, 5.2, 5.2, 4.8, 4.9, 5.2]}, "r²SCAN+rVV10": {"outcomes": {"50 °C": "no growth of Ni2Al3, with solid AlN favoured; the co-reactant by itself, from the clean face, goes on depositing its own metal", "75 °C": "growth, off the film's composition, with solid AlN favoured; the co-reactant by itself, from the clean face, goes on depositing its own metal", "100 °C": "the cycles deposit an excess of the co-reactant's metal, off the film's composition, with solid AlN favoured; the co-reactant by itself, from the clean face, goes on depositing its own metal", "125 to 150 °C": "the cycles deposit an excess of the co-reactant's metal, off the film's composition, with solid AlN favoured; a dose converts or removes nearly all of the main solid within reach, so the amounts may depend on that assumed depth; the co-reactant by itself, from the clean face, goes on depositing its own metal", "175 to 200 °C": "the cycles deposit an excess of the co-reactant's metal, off the film's composition, with solid C favoured; a dose converts or removes nearly all of the main solid within reach, so the amounts may depend on that assumed depth; the co-reactant by itself, from the clean face, goes on depositing its own metal", "225 °C": "the cycles deposit an excess of the co-reactant's metal, off the film's composition, with solid AlN favoured; a dose converts or removes nearly all of the main solid within reach, so the amounts may depend on that assumed depth; the co-reactant by itself, from the clean face, goes on depositing its own metal", "250 to 300 °C": "unlimited growth, off the film's composition, with solid C favoured; a dose converts or removes nearly all of the main solid within reach, so the amounts may depend on that assumed depth; the co-reactant by itself, from the clean face, goes on depositing its own metal", "325 to 650 °C": "unlimited growth, off the film's composition, with solid C favoured; the co-reactant by itself, from the clean face, goes on depositing its own metal"}, "°C": [100, 150, 200, 250, 300, 350, 400], "Ni in a cycle": [1.6, 6.7, 18, 41, 220, 1800, 5900], "Al in a cycle": [33, 31000, 8200, 0, 0], "Ni from the precursor alone, with no sink for its carbon": [0, 0.0052, 0, 0, 0, 0.024, 0.02], "Ni from the precursor alone, if its residues can form solids, and its carbon graphite, with no barrier": [0, 0.0052, 0, 0, 0.021, 0.043, 0.016], "atoms from AlH3(N(CH3)3) alone, in one dose after a long exposure of the clean face": [34, 3600000, 4800000], "still_changing_in_the_last_cycle": "275 to 350 °C", "C left in broken ligands by its first dose": [14, 12, 5.3, 5.3, 4.9, 4.8, 4.9], "at_50_°C_where_the_cycles_give_no_growth": {"left_on_each_nm2": {"Al*": 5.8, "CH3NC(CH3)NCH2*": 4.6, "H*": 3.9, "AlH3(N(CH3)3)*": 3.3}, "most_limiting_step": "CH3NC(CH3)NCH2* → CH3NC(CH3)NCH2(g), in the dose and purge of AlH3(N(CH3)3). Its barrier on the bare face is 4.34 eV. Made ten times faster both ways, it raises the growth a few cycles later from 0.042 to 0.14, the most of 17 tried that pile up no residue. Over the last 20 of 200 more cycles the mean growth is 0.14 with that haste, and 0.042 without."}}, "optB88-vdW": {"outcomes": {"75 to 125 °C": "the cycles deposit an excess of the co-reactant's metal, off the film's composition, with solid AlN favoured; the co-reactant by itself, from the clean face, goes on depositing its own metal", "150 °C": "the cycles deposit an excess of the co-reactant's metal, off the film's composition, with solid AlN favoured; a dose converts or removes nearly all of the main solid within reach, so the amounts may depend on that assumed depth; the co-reactant by itself, from the clean face, goes on depositing its own metal", "175 °C": "the cycles deposit an excess of the co-reactant's metal, off the film's composition, with solid C favoured; a dose converts or removes nearly all of the main solid within reach, so the amounts may depend on that assumed depth; the co-reactant by itself, from the clean face, goes on depositing its own metal", "200 to 225 °C": "unlimited growth, off the film's composition, with solid C favoured; a dose converts or removes nearly all of the main solid within reach, so the amounts may depend on that assumed depth; the co-reactant by itself, from the clean face, goes on depositing its own metal", "250 to 650 °C": "unlimited growth, off the film's composition, with solid C favoured; the co-reactant by itself, from the clean face, goes on depositing its own metal"}, "°C": [100, 150, 200, 250, 300, 350, 400], "Ni in a cycle": [2.2, 9.7, 36, 890, 8100, 35000], "Al in a cycle": [47000, 0.038, 0, 0, 0], "Ni from the precursor alone, with no sink for its carbon": [0.024, 0, 0, 0, 0.0082, 0, 0.006], "Ni from the precursor alone, if its residues can form solids, and its carbon graphite, with no barrier": [0.024, 0, 0, 0.019, 0.021, 0, 0], "atoms from AlH3(N(CH3)3) alone, in one dose after a long exposure of the clean face": [1300000, 1200000], "still_changing_in_the_last_cycle": "225 and 275 to 325 °C", "C left in broken ligands by its first dose": [9.7, 5.1, 5.3, 5.3, 5.0, 4.9, 5.3]}, "RPBE": {"outcomes": {"50 °C": "the cycles deposit an excess of the co-reactant's metal, off the film's composition, with solid AlN favoured; the co-reactant by itself, from the clean face, goes on depositing its own metal", "75 to 100 °C": "no growth of Ni2Al3, with solid AlN favoured; the co-reactant by itself, from the clean face, goes on depositing its own metal", "125 to 175 °C": "the cycles deposit an excess of the co-reactant's metal, with solid AlN favoured; the co-reactant by itself, from the clean face, goes on depositing its own metal", "200 °C": "unlimited growth, off the film's composition, with solid C favoured; the co-reactant by itself, from the clean face, goes on depositing its own metal", "225 to 425 °C": "the cycles deposit an excess of the co-reactant's metal, with solid C favoured; the co-reactant by itself, from the clean face, goes on depositing its own metal", "450 °C": "growth, off the film's composition, with solid C favoured; the co-reactant by itself, from the clean face, goes on depositing its own metal", "475 to 650 °C": "unlimited growth, off the film's composition, with solid C favoured; the co-reactant by itself, from the clean face, goes on depositing its own metal"}, "°C": [100, 150, 200, 250, 300, 350, 400], "Ni in a cycle": [0.007, 200, 0, 0, 0, 0.057], "Al in a cycle": [1.5, 3.5, 3.8, 4.8, 8.0, 9.8], "Ni from the precursor alone, with no sink for its carbon": [0.37, 0, 0, 0, 0, 0, 0], "Ni from the precursor alone, if its residues can form solids, and its carbon graphite, with no barrier": [0.37, 0, 0, 0, 0, 0, 0.017], "atoms from AlH3(N(CH3)3) alone, in one dose after a long exposure of the clean face": [1100000, 4400000, 9200000, 10000000, 10000000], "still_changing_in_the_last_cycle": "50, 150, 200 and 425 to 475 °C", "earlier_cycles_that_did_grow_where_the_last_doesn't,_if_ten_or_more": {"75 °C": 15}, "C left in broken ligands by its first dose": [5.8, 3.6, 3.8, 4.6, 3.7, 3.0, 2.9]}, "rev-vdW-DF2, if every adsorbate crowds every other": {"50 to 150 °C": "no growth of Ni2Al3, with solid AlN favoured; the co-reactant by itself, from the clean face, goes on depositing its own metal", "175 °C": "growth, off the film's composition, with solid AlN favoured; the co-reactant by itself, from the clean face, goes on depositing its own metal", "200 to 250 °C": "no growth of Ni2Al3, with solid AlN favoured; the co-reactant by itself, from the clean face, goes on depositing its own metal", "275 to 300 °C": "no growth of Ni2Al3, with solid C favoured; the co-reactant by itself, from the clean face, goes on depositing its own metal", "325 °C": "growth, off the film's composition, with solid C favoured; the co-reactant by itself, from the clean face, goes on depositing its own metal", "350 °C": "growth, off the film's composition, with solid AlN favoured; the co-reactant by itself, from the clean face, goes on depositing its own metal", "375 to 625 °C": "no growth of Ni2Al3, with solid AlN favoured; the co-reactant by itself, from the clean face, goes on depositing its own metal", "650 °C": "growth, off the film's composition, with solid AlN favoured; the co-reactant by itself, from the clean face, goes on depositing its own metal"}}, "one_simulated_cycle": {"about": "Cycle 23 of rev-vdW-DF2's simulation at 50 °C, on each nm². Only the largest amounts are given.", "doses": [{"dose": "Ni(Me-amd)2", "gases_given_off_less_taken_up": {"N(CH3)3(g)": 1.8, "Ni(Me-amd)2(g)": -1.3, "CH3NC(CH3)NCH2(g)": 1.1, "H2(g)": 0.65}, "left_after_its_purge": {"Al*": 12, "CH3NC(CH3)NCH2*": 4.5, "H*": 2.2, "Al(N(CH3)3)*": 1.1, "AlH(Me-amd)*": 0.82, "AlH2(Me-amd)*": 0.62}, "change_in_solids": {"Al(s)": -2.8, "NiAl3(s)": 1.3}}, {"dose": "AlH3(N(CH3)3)", "gases_given_off_less_taken_up": {"H2(g)": 170, "AlH2(Me-amd)(g)": 1.4, "CH3NC(CH3)NCH2(g)": 0.067}, "left_after_its_purge": {"Al*": 12, "CH3NC(CH3)NCH2*": 4.4, "H*": 3.1, "Al(N(CH3)3)*": 2.9, "AlH*": 0.59, "AlH3*": 0.19}, "change_in_solids": {"Al(s)": 110}}]}, "simulated_window_up_to_400_°C": {"rev-vdW-DF2": "none", "r²SCAN+rVV10": "none", "optB88-vdW": "none", "RPBE": "none", "agreement": "No functional has one.", "rev-vdW-DF2, if every adsorbate crowds every other": "none"}}